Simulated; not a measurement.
{"formula": "Gd3NpO4Br4", "space_group": "Amm2", "property": "refractive index and optical absorption", "method": {"name": "r²SCAN+rVV10 by independent particles, moved to HSE06's gap, without excitons, local fields, phonons or spin–orbit coupling", "program": "dft", "known_error": "We have no test on magnets, and in our tests on 54 other crystals with direct gaps over 1.2 eV, it missed the refractive index measured below the gap by 3% on average."}, "notes": ["Spin–orbit coupling, which is left out, splits a partly filled f shell, and may change the gap and this spectrum markedly.", "The onsets share the error of HSE06's gap. We have no test on such magnets, and in our tests on four magnetic dioxides of actinides HSE06 missed the measured gap by 0.3 eV on average.", "The remaining notes are on the crystal's structure and ground state.", "A partly filled 5f shell has several states in r²SCAN, and a calculation can end in one that is up to 0.1 eV per atom above the lowest, with another gap and another ranking of the magnetic orders.", "The ground state's moments on neptunium are the spins alone, without the orbital moments that spin–orbit coupling brings. The real moments on neptunium, and their order, may be quite different, or they may vanish.", "r²SCAN puts the filled 5f levels of neptunium too high and the empty ones too low, so the real gap may be much wider than r²SCAN's, as it was by 1.5 to 2 eV in our tests of three dioxides.", "With spin–orbit coupling a gap in r²SCAN+rVV10 is usually too narrow, so it needn't be nearer the real one than the gap without.", "r²SCAN+rVV10 can choose the wrong magnetic order, or give one to a crystal that really has none."], "caution": "Some of these results are doubtful; see the notes after them.", "structure": {"cell": {"a": 3.911, "b": 7.833, "c": 15.884}, "sites": [["Gd", "2a", 0, 0, 0], ["Gd", "4e", 0.5, 0.2508, 0.144], ["Np", "2a", 0, 0, 0.4908], ["O", "2b", 0.5, 0, 0.0729], ["O", "2b", 0.5, 0, 0.5708], ["O", "4d", 0, 0.2507, 0.5718], ["Br", "2a", 0, 0, 0.2455], ["Br", "2a", 0, 0, 0.7418], ["Br", "4e", 0.5, 0.2407, 0.8983]], "relaxed_in": "r²SCAN+rVV10", "starting_structure": "a calculated one, made by putting other elements into a structure from the Materials Project or the Crystallography Open Database and relaxing it with the learned potential PET-OMat"}, "values": {"refractive_index_at_long_wavelengths": 2.03, "electronic_permittivity": 4.12, "refractive_index_at_589_nm": 2.07, "refractive_index_at_589_nm_by_polarisation": {"along a": 2.1, "along b": 2.11, "along c": 2.01}, "birefringence_at_long_wavelengths": 0.087, "birefringence_at_589_nm": 0.099, "abbe_number": 30, "onset_of_direct_absorption_at_1_per_μm_eV": 3.27, "onset_above_band_gap_eV": 0.09, "onset_of_direct_absorption_at_10_per_μm_eV": 6.3, "direct_absorption_at_589_nm_per_μm": 0, "efficiency_of_an_ideal_solar_cell_0.5_μm_thick_by_direct_absorption_percent": 2.3}, "ground_state": {"method": "r²SCAN+rVV10", "program": "dft", "energy_above_hull_meV_per_atom": 0, "magnetic_order": "antiferromagnetic"}, "notes_on_the_results": {"notes": ["Every transition is moved up by 1.66 eV, which makes the least direct gap 3.23 eV, as in HSE06. The band gap in HSE06 is 3.18 eV, and without phonons nothing is absorbed between the two.", "The transition across r²SCAN+rVV10's least direct gap is weak: its Kane energy 2|p|²/m is 0.02 eV, as a mean over polarisations (0.01 along a, 0.03 along b and 0.02 along c). That is summed over the 2 transitions within about 0.03 eV of the lowest. No transition at that point up to 3.0 eV higher has a mean Kane energy of 1 eV.", "Some polarisation reaches 1 per μm at 3.25 eV, and at 3.36 eV all of them do, a spread of 0.12 eV. By axis, it is first reached at 3.35 eV along a, 3.25 eV along b and 3.27 eV along c.", "Up to 10 eV, the mean ε₂, smoothed by 0.1 eV, has peaks of 0.60 at 3.5 eV, 0.48 at 4.4 eV and 6.3 at 9.0 eV.", "Sunlight (AM1.5G) offers 1.1 mA/cm² above the band gap of 3.18 eV, of which a film 500 nm thick on a mirror, with no reflection at its front, absorbs 0.9. With only the radiative loss of a perfect absorber with that gap, a film's efficiency would be 2.3%. That is as uncertain as the absorption near the edge.", "The shift exceeds the gap that it corrects, so the strength of the absorption near the edge is uncertain. Where that absorption is strong, the index is uncertain too, even at long wavelengths. In a magnet one shift for all transitions is crude, and those within an ion's own shell, which colour many such crystals, are missing. Its magnetic order, with its orbitals, has less symmetry than the given structure, and so adds to any difference between polarisations. Domains, or warmth, would average that part out. Local fields would lower the index and the absorption most for light polarised perpendicular to its layers. In our tests on four layered semiconductors, that index less the one within the layers was 0.2 to 0.6 too high, so a large birefringence may be half the real one, and a small one many times too small or of the wrong sign. With Np, spin–orbit coupling could lower the edge by anything from almost nothing to about 1.2 eV, and no value from this spectrum is corrected for that. If p, d or f levels of Np form a band edge, spin–orbit coupling mixes them, which can brighten a weak or forbidden transition, though not one that parity forbids, and can shrink the spread between polarisations. r²SCAN+rVV10 misplaces the f levels of Gd and Np, so the transitions from or to them are unreliable.", "The order of its spins splits polarisations that the given structure makes alike, so the spread of the onsets is unsure, and the birefringence may owe something to that order.", "The remaining notes are on the crystal's structure and ground state.", "In its magnetic order, a distortion shifts atoms by up to 0.04 Å, which is averaged out in the structure that is given."]}, "run_times": {"this_property": ["HSE06 single point with band energies, 2 runs (24 atoms, 18 k-points, bands at 4 k-points, spin-polarised): 17 min each on 16 vCPUs (AMD EPYC).", "PBEsol+U single point, with its SCF unconverged (24 atoms, 6 k-points, spin-polarised): 92 s on 4 vCPUs (AMD EPYC).", "PBEsol+U single point, 2 runs (24 atoms, 6 k-points, spin-polarised): 31 to 75 s each on 4 vCPUs (AMD EPYC).", "PBEsol+U search for the lowest filling of the orbitals (24 atoms, 6 k-points, spin-polarised, light settings): 2.2 min on 4 vCPUs (AMD EPYC).", "r²SCAN+rVV10 single point with independent-particle optics, 2 runs (24 atoms, 96 k-points, spin-polarised): 3.1 min (1 k-point for the optics, 135 empty bands) and 37 min (189 empty bands, k·p interpolation between the k-points) on 16 vCPUs (AMD EPYC).", "Together these used 20 vCPU-hours."]}}